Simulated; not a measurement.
{"step": "NH* → H* + N*", "covered_by": "NH*, 8 in the cell, or 7.8 a nm²", "face": "Ir(111)", "about": "Part of a network of reactions for the thermal atomic layer deposition of Ir on itself. The slab was cut from the crystal at rev-vdW-DF2's lattice (a = 3.859 Å), and is 11.1 Å thick, with its lowest 67% of atoms held. In rev-vdW-DF2's tests of this slab with Cl, CO and an adatom, a finer k-mesh than the energies' moved an energy of adsorption by up to 0.02 eV (1.0%), a wider cell (where the site was the same) by 0.05 eV (2.3%), and more held layers by 0.06 eV (2.9%), where the percentages are of those energies' mean size.", "method": "Plane-wave PAW DFT in our DFT code. rev-vdW-DF2 made the structures and vibrations, from starts that learned potentials proposed, and r²SCAN+rVV10, optB88-vdW and RPBE are single points on those structures. optB88-vdW is close kin to rev-vdW-DF2, so their agreement shows little. RPBE has no dispersion, so it binds large fragments too weakly, to the slab and to each other. A star marks what is adsorbed. Energies are electronic, with no zero-point energy unless they say so. PET-MAD ran with D3 dispersion. The slab is Ir96, with its lowest 64 atoms held, in a cell of 1.03 nm² by 27.5 Å, with a dipole correction. Its k-mesh is 2×2 shifted for structures and 3×3 shifted for energies, which are extrapolated from a Gaussian smearing of 0.2 eV. Each energy had a search for lower electronic states. rev-vdW-DF2's also tested for a magnet, and the other methods have spin only where it found one. In a bond or a structure the slab's atoms are marked (s) and the layer's (l), and z is from the slab's highest atom under the layer alone. Atoms count as bonded within 1.22 times the sum of their covalent radii plus 0.1 Å, and hollows of different stacking aren't told apart. Wavenumbers are with the slab held still, so by the reduced mass the stretch of a bond to one of its atoms is too low, by up to about half where that atom is much the lighter. The layer is held still too, so the stretch of a heavy atom's bond to one of its light atoms can be several times too low. The layer's copies are spectators, and whatever the equation names is added to them. Every structure has that same count, which stay whole on the slab but are arranged anew, and its energy is taken against the layer alone, as its own search arranged it, which needn't be the lowest way. What is added can squeeze the spectators into the rest of a small cell, which can cost more than on a wide face at this coverage. Only a metal atom that is added, bare or in a complex, may bond to spectators, and not if one of its ligands is their like. Any other bond to one counts as another species, and so as another step. Whether such a layer would form, or last at a process's temperature, isn't tested here. Each reactant and product is at its lowest found, in a cell of its own with the whole layer.", "the_layer_alone_in_rev-vdW-DF2": {"copies_by_their_bonds": {"N to 3 Ir": 8}}, "search": "The learned potential PET-MAD began 18 scans and 40 guesses with the bonds half made, tried tops in 64 further arrangements of the spectators, and refined the lowest. DFT tried 3 of its lowest paths, and a lower one may exist. Moves between sites, of the spectators too, are taken to be faster than the step.", "known_errors": ["Against 15 barriers of small molecules on Ru, Rh, Ir and NiAl, derived from measurements (three are those of functionals that match molecular beams, one of them RPBE), the mean absolute error was 0.41 eV (46% of the mean size) in rev-vdW-DF2, 0.50 (55%) in r²SCAN+rVV10, 0.35 (39%) in optB88-vdW and 0.16 (18%) in RPBE. On average rev-vdW-DF2 put the 7 from the gas 0.56 eV (77%) too low, the 5 splittings on the surface 0.29 eV (31%) too low and the 3 recombinations 0.28 eV (22%) too high. In rev-vdW-DF2, 29 differences between them of over 0.2 eV (0.87 on average) were 58% off, and 86% had the right sign. So rev-vdW-DF2 missed our pass mark (0.2 eV and 25%, with differences under 50% off and 85% right in sign). RPBE met it. Trends between faces are barely tested. No measured case had a halogen, a precursor or a large ligand, or was on Mo or a silicide.", "That check is of clean faces. Among spectators only two values were checked, water's binding among O on Ru and CO's barrier to burning among O on Rh (with 0.44 of a layer, against the measured 0.5), and the mean absolute error was 0.18 eV (20% of the mean size) in rev-vdW-DF2, 0.33 (37%) in r²SCAN+rVV10, 0.18 (21%) in optB88-vdW and 0.27 (30%) in RPBE. These are too few for a pass.", "A lower arrangement may exist. A fragment that is no step's reactant has seldom had such a start.", "Of 161 random states and tops on covered faces, a search twice as long from another seed found one lower by over 0.1 eV for 29 (18%), by 1.12 eV at most, and only a higher one for 25. It found one for 1 of the 2 that had none.", "In 14 random cases with no spin in the narrower cells, VASP's r²SCAN+rVV10 gave the saddles' heights over their two ends within 0.008 eV of this program's on average (1.0% of their mean size), and 0.04 eV at worst."], "outcome": "The top is a saddle that was converged on DFT's forces, with a negative curvature along its mode. DFT relaxations from its two sides gave the structures before and after it. Those could stop at 0.05 eV/Å, so either may be a shelf and no true minimum.", "top_above_the_reactants_eV": {"covered": {"rev-vdW-DF2": 0.98, "r²SCAN+rVV10": 1.08, "optB88-vdW": 1.01, "RPBE": 0.97, "range": "0.11 eV, 11% of their mean size (0.10 eV without RPBE)"}, "clean": {"rev-vdW-DF2": 1.19, "r²SCAN+rVV10": 1.21, "optB88-vdW": 1.24, "RPBE": 1.2}}, "top_above_the_products_eV": {"covered": {"rev-vdW-DF2": 1.11, "r²SCAN+rVV10": 1.28, "optB88-vdW": 1.15, "RPBE": 0.99, "range": "0.29 eV, 26% of their mean size (0.17 eV without RPBE)"}, "clean": {"rev-vdW-DF2": 0.99, "r²SCAN+rVV10": 1.06, "optB88-vdW": 1.01, "RPBE": 0.97}}, "reaction_energy_eV": {"covered": {"rev-vdW-DF2": -0.13, "r²SCAN+rVV10": -0.21, "optB88-vdW": -0.14, "RPBE": -0.02, "range": "0.19 eV, 152% of their mean size (0.08 eV without RPBE)", "signs": "too near zero to tell"}, "clean": {"rev-vdW-DF2": 0.21, "r²SCAN+rVV10": 0.14, "optB88-vdW": 0.23, "RPBE": 0.23}}, "rise_of_the_top_from_the_clean_face_eV": {"rev-vdW-DF2": 1.07, "r²SCAN+rVV10": 1.09, "optB88-vdW": 1.09, "RPBE": 1.17, "range": "0.10 eV, 9% of their mean size (0.02 eV without RPBE)", "signs": "agree"}, "rates": {"about": "By transition-state theory, at kT/h over the highest in free energy of the top and the two sides, with no tunnelling, diffusion or count of equivalent paths. Where two fragments meet, a constant is per site, and is to be multiplied by both coverages. The adsorbate's atoms vibrate harmonically on a rigid slab, with imaginary modes and those under 50 cm⁻¹ raised to that, which understates the entropy of what is loosely bound. They leave out the layer's own vibrations and the entropy of its arrangements.", "°C": [200, 300, 400], "forward": {"rev-vdW-DF2_zero_point_change_to_the_top_eV": -0.17, "rev-vdW-DF2_prefactor_over_the_top_at_300_°C_per_s": "1.5e+13", "log10_rate_constant_per_s": {"rev-vdW-DF2": [4.5, 6.1, 7.2], "r²SCAN+rVV10": [3.5, 5.2, 6.5], "optB88-vdW": [4.1, 5.8, 6.9], "RPBE": [4.6, 6.2, 7.3], "range": [1.1, 1.0, 0.8], "range_without_RPBE": [1.0, 0.9, 0.7]}}, "backward": {"rev-vdW-DF2_zero_point_change_to_the_top_eV": -0.06, "rev-vdW-DF2_prefactor_over_the_top_at_300_°C_per_s": "1.1e+13", "log10_rate_constant_per_s": {"rev-vdW-DF2": [1.8, 3.8, 5.2], "r²SCAN+rVV10": [-0.1, 2.2, 3.9], "optB88-vdW": [1.3, 3.4, 4.9], "RPBE": [3.1, 4.9, 6.1], "range": [3.2, 2.7, 2.2], "range_without_RPBE": [1.9, 1.6, 1.3]}}}, "in_rev-vdW-DF2": {"apart": {"NH*": "N to 3 Ir", "H*": "H to 1 Ir", "N*": "N to 3 Ir"}, "along_the_path": {"before": {"eV_against_the_top_on_the_structures_mesh": -0.92, "parting_N1–H2_Å": 1.03, "bonded": "N to 3 Ir"}, "top": {"eV_against_the_top_on_the_structures_mesh": 0.0, "parting_N1–H2_Å": 1.41, "bonded": "N to 3 Ir; H to 1 Ir"}, "after": {"eV_against_the_top_on_the_structures_mesh": -0.58, "parting_N1–H2_Å": 2.31, "bonded": "N to 3 Ir; H to 1 Ir"}}, "at_the_top": {"bonds_to_the_slab_Å": {"N1–Ir(s)": [1.98, 2.04, 2.08], "H2–Ir(s)": [1.69]}, "bader_charge_e": -0.64, "bader_charges_e": {"N1": -0.76, "H2": 0.12}, "work_function_eV": {"the_layer_alone": 2.9, "with_it": 2.89}, "wavenumbers_cm-1": "1137i 397 435 537 574 1809", "to_the_nearest_spectators_Å": ["N1–N(l) 2.75", "H2–N(l) 3.25", "H2–N(l) 3.32"], "structure_Å": "N1 0.00 0.00 1.19; H2 0.06 1.36 1.57; Ir(s) -1.26 -0.71 -0.16; Ir(s) 1.44 -0.72 -0.06; Ir(s) 0.07 1.63 -0.10; N(l) 1.47 -2.33 1.17; N(l) 2.72 3.18 1.15; N(l) -2.66 3.21 1.15"}}, "run_times": ["a search for a fragment's layers with the learned potential PET-MAD (136 atoms): 1,955 s on 16 vCPUs (AMD EPYC).", "anneals by molecular dynamics, and relaxations with a learned potential, and not DFT (112 atoms): 103 s on one shared H100.", "relaxations with a learned potential, and not DFT (112 atoms): 1 s on one shared H100.", "rev-vdW-DF2 relaxation of a slab in our DFT code, 4 runs (112 atoms): 80 to 98 s each on 16 vCPUs (AMD EPYC).", "rev-vdW-DF2 single point on a slab in our DFT code, with a search for lower electronic states, 3 runs (112 to 114 atoms): 135 to 2,342 s each on 16 vCPUs (AMD EPYC, Intel Xeon).", "a search for a fragment's poses with the learned potential PET-MAD (98 atoms): 91 s on 16 vCPUs (AMD EPYC).", "a search for a step's saddles with the learned potential PET-MAD, 2 runs (98 to 114 atoms): 811 to 1,183 s each on 16 vCPUs (AMD EPYC, Intel Xeon).", "a search for a fragment's poses among spectators with the learned potential PET-MAD (114 atoms): 252 s on 16 vCPUs (Intel Xeon).", "rev-vdW-DF2 search for a saddle and its ends in our DFT code, with the learned potential PET-MAD choosing the steps (114 atoms): 879 s on 16 vCPUs (AMD EPYC).", "r²SCAN+rVV10 single point on a slab in our DFT code, with a search for lower electronic states, 2 runs (112 to 114 atoms): 229 to 313 s each on 16 vCPUs (AMD EPYC).", "optB88-vdW single point on a slab in our DFT code, with a search for lower electronic states, 2 runs (112 to 114 atoms): 57 to 130 s each on 16 vCPUs (AMD EPYC, Intel Xeon).", "RPBE single point on a slab in our DFT code, with a search for lower electronic states, 2 runs (112 to 114 atoms): 57 to 96 s each on 16 vCPUs (AMD EPYC, Intel Xeon).", "rev-vdW-DF2 force constants of an adsorbate by finite differences in our DFT code (114 atoms): 630 s on 16 vCPUs (Intel Xeon)."]}